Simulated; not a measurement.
{"title": "Si₂H₆(g) → SiH₃* + SiH₃*, at the two atoms of one dimer (bare Si and bare Ge) on otherwise H-covered Si₀.₅Ge₀.₅(001)-2×1, strained to the lattice of Si (−2.0%)", "sort": "dissociative adsorption", "process": "epitaxy on Si₀.₅Ge₀.₅ from the vapour, or its doping, pretreatment or contamination", "equation": "Si₂H₆(g) → SiH₃* + SiH₃*", "surface": "H-covered Si₀.₅Ge₀.₅(001)-2×1, strained to the lattice of Si (−2.0%): rows of dimers, eight to a cell. Each dangling bond bears H, except at the reacting site. The site is the two atoms of one dimer (Si and Ge), which are bare. What it costs to uncover a site isn't counted. In the equation, * marks a group on the surface.", "molecules": ["disilane"], "series": [{"series": "dissociative adsorption, as the crystal changes (reaction: Si₂H₆(g) → SiH₃* + SiH₃*; face: (001)-2×1; cover of the other sites: H; strain: that of growth on Si; at the two atoms of one dimer (bare Si and bare Ge))", "what_changes": "the crystal", "here": "Si₀.₅Ge₀.₅"}, {"series": "dissociative adsorption, as the site's atoms change (reaction: Si₂H₆(g) → SiH₃* + SiH₃*; crystal: Si₀.₅Ge₀.₅; face: (001)-2×1; cover of the other sites: H; site: the two atoms of one dimer; strain: that of growth on Si)", "what_changes": "the site's atoms", "here": "at the two atoms of one dimer (bare Si and bare Ge)"}, {"series": "dissociative adsorption, as the reaction changes (crystal: Si₀.₅Ge₀.₅; face: (001)-2×1; cover of the other sites: H; strain: that of growth on Si; at the two atoms of one dimer (bare Si and bare Ge))", "what_changes": "the reaction", "here": "Si₂H₆(g) → SiH₃* + SiH₃*"}], "method": {"slab": "The slab has 7 atomic layers, and was built, before its strain, at the weighted mean of the r²SCAN+rVV10 lattice constants of Si and Ge. Its atoms are in one fixed random arrangement, apart from the site's, and other arrangements would give other values. Its lowest two layers are held, as is the underside's ending of H. The top's reconstruction and cover were chosen, and weren't tested against others. For this record DFT relaxed all but the 64 held atoms of the slab's 158 (Ge₅₆Si₅₆H₄₆), in a periodic cell of 15.37 by 15.37 Å at 90° (2.36 nm²) that is 27.5 Å high.", "dft": "Plane-wave PAW DFT in our DFT code, with a cutoff of 510 eV (around which the plane waves fade out), the single k-point (0.25, 0.25), Gaussian smearing of 0.02 eV and a dipole correction. Each gas is one molecule in a box, at the same cutoff. Structures were converged on r²SCAN+rVV10's own forces, to 0.03 eV/Å unless a doubt says otherwise, by our optimiser, in which a learned potential only chooses the next point. Each energy is then a single point with a search for lower electronic states, magnetic ones included. The values in HSE06-D3(BJ), rev-vdW-DF2 and RPBE are such single points on r²SCAN+rVV10's structures, and not those methods' own minima or saddles. RPBE has no dispersion term, so can put a state that dispersion binds, as it does a large adsorbed molecule, far too high.", "search": "Paths were searched with the potential PET-MAD (PET-MAD-S 1.6, learned from r²SCAN without spin), with D3(BJ) added. From 2 choices of reacting atoms it relaxed 105 poses with the bonds half made, tried to climb from 19 of them to saddles, and drove the bonds from 10 other starts, and found 11 paths, repeats included. The choices were of these sorts: SiH₃ goes to the Si atom and SiH₃ to the Ge atom; SiH₃ goes to the Ge atom and SiH₃ to the Si atom. 2 of the lowest paths were then tried in DFT. The record gives one that runs downhill from the gas if there is one, and otherwise the lowest, preferring those without side reactions. Each saddle has a negative curvature in DFT, and was followed down on both sides. A lower path, or another reaction altogether, may exist. Any barrier between the gas and the path's start wasn't searched for in DFT.", "clusters": "A value “on a cluster” is the slab's in HSE06-D3(BJ), plus the named method's less HSE06-D3(BJ)'s on H18Ge5Si6, which is cut from each structure around the reacting atoms, with H on its 12 cut bonds. A gas is its own cluster. Those runs are our DFT code's, all-electron and scalar-relativistic, with the functionals in x2c-TZVPPall with added diffuse functions, and with no counterpoise correction. Whatever the cluster leaves out, such as most of a molecule's binding by dispersion, stays the hybrid's. As a test of the cut, the change from r²SCAN+rVV10 to HSE06-D3(BJ) in the barrier differs by 0.08 eV between cluster and slab, or 11% of that value.", "zero_point_terms": "They are harmonic, from the vibrations of 14 atoms at and around the reacting bonds, with all the others held. Each is for r²SCAN+rVV10's own states, and needn't suit a method whose value is between others.", "warnings": "The optimiser's points go through the program's interface for dynamics, which can warn of a trajectory's energy whenever the search jumps to an unrelated structure. A real change of electronic state at a given structure shows against its single point, and is then listed as a doubt."}, "known_errors": ["This sort of step missed our check against measurements. Against 3 measured activation energies of hydrides' and HCl's sticking on Si(001) and Ge(001), with zero-point terms added and the lowest of our mechanisms for each, r²SCAN+rVV10 was off by 0.33 eV on average (98% of their mean size), and too low in each. On the same structures the error was 0.26 eV (77%) in HSE06-D3(BJ), 0.21 eV (62%) in rev-vdW-DF2, 0.19 eV (57%) in RPBE. An apparent activation energy of sticking is only a rough measure of the saddle's energy from the gas.", "In 94 random steps of this kind, a second search with two to four times the tries found a path more than 0.1 eV lower, or one with no barrier, in 6, where barriers averaged 1.0 eV. Six slower ones hadn't ended, and neither search can find a mechanism that wasn't among its routes.", "On our structures, mostly of non-metals, VASP's single points repeated 133 of r²SCAN+rVV10's barriers to 0.008 eV on average (1% of their mean size), and 159 reaction energies to 0.012 eV (1%). A finer k-mesh moved such values by under 0.01 eV on average (under 1%), and by 0.17 eV at most.", "Energies are electronic ones, extrapolated to no smearing, with no zero-point, thermal or entropy terms and no spin–orbit coupling. They hold for this slab and coverage, and the slab's size wasn't varied for this case."], "reacting_bonds": {"site_and_mechanism": "SiH₃ goes to the Si atom and SiH₃ to the Ge atom", "bonds_to_form": ["Si159–Si11", "Si160–Ge12"], "bonds_to_break": ["Si159–Si160"]}, "outcome": "One saddle was found on the path.", "values": [{"quantity": "barrier", "definition": "The energy of the saddle less that of the adsorbed complex. The path itself starts 0.04 eV above the latter, and no barrier between those two was calculated.", "eV": {"r²SCAN+rVV10": 0.7, "HSE06-D3(BJ)": 0.79, "rev-vdW-DF2": 0.8, "RPBE": 0.59, "ωB97M-V on a cluster": 1.02}, "agreement": "The slab's 3 methods with dispersion span 0.10 eV, or 14% of r²SCAN+rVV10's value.", "zero_point_term_to_add_eV": {"r²SCAN+rVV10": -0.06}}, {"quantity": "saddle's energy from the gas", "definition": "The energy of the saddle less that of the reactants apart. It's negative where the saddle lies below the gas's level.", "eV": {"r²SCAN+rVV10": 0.15, "HSE06-D3(BJ)": 0.04, "rev-vdW-DF2": 0.29, "RPBE": 0.86, "ωB97M-V on a cluster": 0.34}, "agreement": "The slab's 3 methods with dispersion agree on the sign, and span 0.25 eV, or 167% of r²SCAN+rVV10's value. RPBE, without dispersion, has the same sign as r²SCAN+rVV10.", "zero_point_term_to_add_eV": {"r²SCAN+rVV10": -0.03}}, {"quantity": "reverse barrier", "definition": "The energy of the saddle less that of the path's end.", "eV": {"r²SCAN+rVV10": 2.52, "HSE06-D3(BJ)": 2.61, "rev-vdW-DF2": 2.33, "RPBE": 2.3, "ωB97M-V on a cluster": 2.85}, "agreement": "The slab's 3 methods with dispersion span 0.28 eV, or 11% of r²SCAN+rVV10's value.", "zero_point_term_to_add_eV": {"r²SCAN+rVV10": -0.08}}, {"quantity": "largest rise", "definition": "Each method's own largest rise from one state to a later one, between the reactants and the products, among the states that it calculated. In r²SCAN+rVV10 it's from the adsorbed complex to the saddle.", "eV": {"r²SCAN+rVV10": 0.7, "HSE06-D3(BJ)": 0.79, "rev-vdW-DF2": 0.8, "RPBE": 0.86, "ωB97M-V on a cluster": 1.02}, "agreement": "The slab's 3 methods with dispersion span 0.10 eV, or 14% of r²SCAN+rVV10's value.", "zero_point_term_to_add_eV": {"r²SCAN+rVV10": -0.06}}, {"quantity": "adsorption energy", "definition": "The energy of the adsorbed complex less that of the reactants apart. It's negative where the gas binds, before it reacts. Only places near the reacting sites were searched.", "eV": {"r²SCAN+rVV10": -0.55, "HSE06-D3(BJ)": -0.75, "rev-vdW-DF2": -0.51, "RPBE": 0.27, "ωB97M-V on a cluster": -0.68}, "agreement": "The slab's 3 methods with dispersion agree on the sign, and span 0.24 eV, or 44% of r²SCAN+rVV10's value. RPBE, without dispersion, has the opposite sign to r²SCAN+rVV10.", "zero_point_term_to_add_eV": {"r²SCAN+rVV10": 0.03}}, {"quantity": "reaction energy", "definition": "The energy of the path's end less that of the reactants apart. It's negative where the step releases energy. The product is the minimum in which this path ends, and may not be the lowest.", "eV": {"r²SCAN+rVV10": -2.37, "HSE06-D3(BJ)": -2.57, "rev-vdW-DF2": -2.05, "RPBE": -1.44, "ωB97M-V on a cluster": -2.5}, "agreement": "The slab's 3 methods with dispersion agree on the sign, and span 0.52 eV, or 22% of r²SCAN+rVV10's value. RPBE, without dispersion, has the same sign as r²SCAN+rVV10.", "zero_point_term_to_add_eV": {"r²SCAN+rVV10": 0.04}}], "rate_constants": {"about": "log₁₀ of rates in s⁻¹ over one saddle at one site, by harmonic transition-state theory. Each takes its method's energies, and r²SCAN+rVV10's quantum vibrations of the atoms that the zero-point terms cover, with those under 50 cm⁻¹ raised to that. The spread is that of the methods with dispersion. It isn't the whole error, since tunnelling, other paths, anharmonic motion and the other atoms' entropy are left out. None is given where a barrier is too low for the theory, or from a molecule that the method binds by under 3kT. They haven't been checked against measurements, and aren't rates of growth or etching.", "tables": [{"of": "From the gas over the saddle. It's for a free site and an ideal gas at 1 Torr, and holds while adsorbed molecules mostly desorb again. None is given where they would mostly fill the site.", "rates": [{"celsius": 400, "log10_per_second": {"r²SCAN+rVV10": 0.4, "HSE06-D3(BJ)": 1.3, "rev-vdW-DF2": -0.5, "RPBE": -4.8, "ωB97M-V on a cluster": -1.0}, "spread_in_decades": 2.3}, {"celsius": 600, "log10_per_second": {"r²SCAN+rVV10": 0.8, "HSE06-D3(BJ)": 1.5, "rev-vdW-DF2": 0.1, "RPBE": -3.2, "ωB97M-V on a cluster": -0.3}, "spread_in_decades": 1.8}, {"celsius": 800, "log10_per_second": {"r²SCAN+rVV10": 1.1, "HSE06-D3(BJ)": 1.7, "rev-vdW-DF2": 0.5, "RPBE": -2.2, "ωB97M-V on a cluster": 0.2}, "spread_in_decades": 1.5}, {"celsius": 1000, "log10_per_second": {"r²SCAN+rVV10": 1.3, "HSE06-D3(BJ)": 1.8, "rev-vdW-DF2": 0.8, "RPBE": -1.4, "ωB97M-V on a cluster": 0.6}, "spread_in_decades": 1.2}]}, {"of": "From the adsorbed complex over the saddle. The molecule can desorb instead, so this doesn't rank gases by how readily they react.", "rates": [{"celsius": 400, "log10_per_second": {"r²SCAN+rVV10": 7.5, "HSE06-D3(BJ)": 6.9, "rev-vdW-DF2": 6.8, "RPBE": null, "ωB97M-V on a cluster": 5.1}, "spread_in_decades": 2.4}, {"celsius": 600, "log10_per_second": {"r²SCAN+rVV10": 8.6, "HSE06-D3(BJ)": 8.1, "rev-vdW-DF2": 8.1, "RPBE": null, "ωB97M-V on a cluster": 6.8}, "spread_in_decades": 1.8}, {"celsius": 800, "log10_per_second": {"r²SCAN+rVV10": 9.3, "HSE06-D3(BJ)": 8.9, "rev-vdW-DF2": 8.9, "RPBE": null, "ωB97M-V on a cluster": 7.8}, "spread_in_decades": 1.5}, {"celsius": 1000, "log10_per_second": {"r²SCAN+rVV10": 9.8, "HSE06-D3(BJ)": 9.5, "rev-vdW-DF2": 9.4, "RPBE": null, "ωB97M-V on a cluster": 8.6}, "spread_in_decades": 1.2}]}, {"of": "Backwards from the path's end over the saddle.", "rates": [{"celsius": 400, "log10_per_second": {"r²SCAN+rVV10": -6.3, "HSE06-D3(BJ)": -6.9, "rev-vdW-DF2": -4.8, "RPBE": -4.6, "ωB97M-V on a cluster": -8.7}, "spread_in_decades": 3.9}, {"celsius": 600, "log10_per_second": {"r²SCAN+rVV10": -2.0, "HSE06-D3(BJ)": -2.6, "rev-vdW-DF2": -1.0, "RPBE": -0.7, "ωB97M-V on a cluster": -3.9}, "spread_in_decades": 2.9}, {"celsius": 800, "log10_per_second": {"r²SCAN+rVV10": 0.6, "HSE06-D3(BJ)": 0.2, "rev-vdW-DF2": 1.5, "RPBE": 1.7, "ωB97M-V on a cluster": -0.9}, "spread_in_decades": 2.4}, {"celsius": 1000, "log10_per_second": {"r²SCAN+rVV10": 2.4, "HSE06-D3(BJ)": 2.1, "rev-vdW-DF2": 3.2, "RPBE": 3.3, "ωB97M-V on a cluster": 1.1}, "spread_in_decades": 2.1}]}]}, "notes": ["HSE06-D3(BJ)'s values, and those on a cluster that build on them, are less sure, since the program warned of the surface before the step (dispersion reference change)."], "states": {"about": "All of these are r²SCAN+rVV10's, unless a key names another method. An atom's number is its place in the cell, and a bonded neighbour is any atom within about 1.3 times the sum of the covalent radii, which at a saddle can be a mere contact. Energies count from the surface before the step, with any arriving gas far away. An imaginary wavenumber is from DFT's curvature along a direction that the optimiser's model gave, so its size is a lower limit. Stiff vibrations are the harmonic ones above 1300 cm⁻¹, of the atoms around the reacting bonds alone. Bader's charges are left out where their basins were doubtful, and on a slab with covalent bonds between like atoms, where their signs can mislead. Löwdin's are on another scale, and are too positive by the electrons that their orbitals miss, as their mean shows. A slab's gap and edges are those of the whole thin slab at its k-points, surface states and underside included, so they aren't the material's own. Those points omit Γ, so they can overstate even the slab's gap, and serve only to compare states. Where a molecule has no bound empty level, its LUMO is a state of its box. The dipole is the whole cell's, and is positive where its positive end is on top.", "in_order": [{"state": "the surface before the step", "is": "a minimum", "bonded_neighbours_Å": {"Si11": "Si27 2.33, Ge23 2.35, Ge12 2.41", "Ge12": "Si11 2.41, Ge24 2.50, Ge28 2.50"}, "loewdin_charges_e": {"Si11": 0.28, "Ge12": -0.13, "mean of all atoms": 0.03}, "gap_eV": {"r²SCAN+rVV10": 1.13, "HSE06-D3(BJ)": 1.54}, "band_edges_from_the_vacuum_eV": {"r²SCAN+rVV10": {"highest_filled": -5.07, "lowest_empty": -3.95}, "HSE06-D3(BJ)": {"highest_filled": -5.27, "lowest_empty": -3.73}}, "dipole_e_Å": 0.18}, {"state": "the arriving gas", "is": "a molecule of Si₂H₆", "lengths_Å": {"Si159–Si160": 2.34}, "stiff_vibrations_per_cm": [2209, 2214, 2215, 2216, 2224, 2225], "bonded_neighbours_Å": {"Si159": "H164 1.48, H165 1.48, H166 1.48, Si160 2.34", "Si160": "H163 1.48, H162 1.48, H161 1.48, Si159 2.34"}, "loewdin_charges_e": {"Si159": 0.4, "Si160": 0.4, "mean of all atoms": 0.05}, "homo_lumo_gap_eV": {"r²SCAN+rVV10": 7.19, "HSE06-D3(BJ)": 7.45}}, {"state": "the adsorbed complex", "is": "a minimum off the path, the lowest that was found with the gas whole, which may lie at another site", "energy_eV": -0.55, "lengths_Å": {"Si159–Si160": 2.33, "H163–Si11": 1.81, "Si160–Si11": 3.13}, "stiff_vibrations_per_cm": [1816, 2217, 2222, 2232, 2239, 2245], "bonded_neighbours_Å": {"Si11": "H163 1.81, Si27 2.34, Ge23 2.38, Ge12 2.47", "Si159": "H166 1.48, H165 1.48, H164 1.48, Si160 2.33", "Si160": "H161 1.48, H162 1.48, H163 1.55, Si159 2.33", "H163": "Si160 1.55, Si11 1.81"}, "loewdin_charges_e": {"Si11": 0.27, "Si159": 0.41, "Si160": 0.49, "H163": -0.08, "mean of all atoms": 0.03}, "gap_eV": {"r²SCAN+rVV10": 1.48, "HSE06-D3(BJ)": 1.91}, "dipole_e_Å": 0.51, "other_bonds_since_the_reactants": "Si11–H163 formed"}, {"state": "the path's start", "is": "a minimum", "energy_eV": -0.51, "lengths_Å": {"Si159–Si11": 2.95, "Si160–Ge12": 3.64, "Si159–Si160": 2.34}, "other_bonds_since_the_reactants": "Si11–H166 formed"}, {"state": "the saddle", "is": "a saddle", "energy_eV": 0.15, "lengths_Å": {"Si159–Si11": 2.5, "Si160–Ge12": 2.59, "Si159–Si160": 2.49}, "angles_deg": {"Si160–Si159–Si11": 99, "Si159–Si160–Ge12": 81}, "imaginary_wavenumber_per_cm": 163, "stiff_vibrations_per_cm": [1481, 1952, 2108, 2166, 2193, 2198], "bonded_neighbours_Å": {"Si11": "H166 1.63, Si27 2.33, Si159 2.50, Ge23 2.37, Ge12 2.52", "Ge12": "Ge28 2.46, Ge24 2.47, Si11 2.52, Si160 2.59", "Si159": "H165 1.49, H164 1.49, H166 1.75, Si160 2.49, Si11 2.50", "Si160": "H162 1.49, H163 1.50, H161 1.53, Si159 2.49, Ge12 2.59"}, "loewdin_charges_e": {"Si11": 0.17, "Ge12": -0.03, "Si159": 0.33, "Si160": 0.38, "mean of all atoms": 0.03}, "gap_eV": {"r²SCAN+rVV10": 1.71, "HSE06-D3(BJ)": 2.13}, "dipole_e_Å": 0.17, "other_bonds_since_the_reactants": "Si11–H166 formed"}, {"state": "the path's end", "is": "a minimum", "energy_eV": -2.37, "lengths_Å": {"Si159–Si11": 2.34, "Si160–Ge12": 2.37, "Si159–Si160": 4.19}, "stiff_vibrations_per_cm": [2196, 2201, 2204, 2208, 2214, 2219], "bonded_neighbours_Å": {"Si11": "Si159 2.34, Si27 2.34, Ge23 2.38, Ge12 2.44", "Ge12": "Si160 2.37, Si11 2.44, Ge24 2.42, Ge28 2.43", "Si159": "H164 1.49, H165 1.49, H166 1.49, Si11 2.34", "Si160": "H161 1.48, H163 1.49, H162 1.49, Ge12 2.37"}, "loewdin_charges_e": {"Si11": 0.06, "Ge12": -0.05, "Si159": 0.4, "Si160": 0.43, "mean of all atoms": 0.03}, "gap_eV": {"r²SCAN+rVV10": 1.87, "HSE06-D3(BJ)": 2.29}, "dipole_e_Å": 0.24}]}, "structures": {"about": "Positions in Å of the reacting groups and the atoms that hold them, with the vacuum along +z. The slab is periodic in its plane, so two bonded atoms may be printed a cell apart. The minima and saddles are r²SCAN+rVV10's.", "the path's start": "Si11 8.70 7.75 15.06; Ge12 11.07 7.74 15.74; Ge23 7.80 5.76 14.12; Ge24 11.46 5.85 14.17; Si27 7.85 9.66 14.02; Ge28 11.45 9.52 14.04; Si159 8.31 8.19 17.95; Si160 9.64 6.49 18.85; H161 8.88 5.87 19.97; H162 9.91 5.45 17.82; H163 10.90 7.07 19.37; H164 7.01 8.39 18.64; H165 8.96 9.49 17.73; H166 7.75 7.72 16.55", "the saddle": "Si11 8.35 7.74 15.23; Ge12 10.85 7.74 15.55; Ge23 7.77 5.73 14.11; Ge24 11.48 5.81 14.15; Si27 7.83 9.66 14.01; Ge28 11.48 9.57 14.03; Si159 8.36 7.82 17.72; Si160 10.78 7.39 18.12; H161 10.23 7.69 19.51; H162 10.89 5.90 18.08; H163 12.14 7.99 18.30; H164 7.40 6.93 18.44; H165 8.02 9.22 18.09; H166 7.22 7.91 16.40", "the path's end": "Si11 8.41 7.76 15.33; Ge12 10.85 7.72 15.38; Ge23 7.80 5.80 14.13; Ge24 11.46 5.75 14.10; Si27 7.85 9.63 14.03; Ge28 11.46 9.61 13.99; Si159 7.49 7.87 17.47; Si160 11.69 7.76 17.60; H161 11.46 9.09 18.21; H162 10.97 6.73 18.40; H163 13.14 7.46 17.60; H164 7.58 6.55 18.14; H165 8.22 8.87 18.30; H166 6.07 8.28 17.39"}, "run_times": ["relaxations with the learned potential PET-MAD and D3(BJ) (158 atoms): 33 s on 8 vCPUs (AMD EPYC).", "r²SCAN+rVV10 relaxation in our DFT code, with the learned potential PET-MAD choosing the steps, 6 runs (158 to 166 atoms): 90 to 326 s each on 16 vCPUs (AMD EPYC).", "r²SCAN+rVV10 single point in our DFT code, with a search for lower electronic states, 9 runs (158 to 166 atoms): 176 to 343 s each on 16 vCPUs (AMD EPYC).", "search for the step's paths with the learned potential PET-MAD and D3(BJ) (166 atoms): 6,561 s on 16 vCPUs (AMD EPYC).", "r²SCAN+rVV10 relaxation of a molecule in our DFT code, with the learned potential PET-MAD choosing the steps (8 atoms): 16 s on 8 vCPUs (AMD EPYC).", "r²SCAN+rVV10 single point of a molecule in our DFT code, with a search for lower electronic states (8 atoms): 25 s on 8 vCPUs (AMD EPYC).", "r²SCAN+rVV10 search for saddles and their ends in our DFT code, with the learned potential PET-MAD choosing the steps (166 atoms): 1,358 s on 16 vCPUs (AMD EPYC).", "rev-vdW-DF2 single point of a molecule in our DFT code, with a search for lower electronic states (8 atoms): 11 s on 8 vCPUs (AMD EPYC).", "RPBE single point of a molecule in our DFT code, with a search for lower electronic states (8 atoms): 6 s on 8 vCPUs (AMD EPYC).", "HSE06-D3(BJ) single point of a molecule in our DFT code, with a search for lower electronic states (8 atoms): 13 s on 8 vCPUs (AMD EPYC).", "rev-vdW-DF2 single point in our DFT code, with a search for lower electronic states (158 atoms): 155 s on 16 vCPUs (AMD EPYC).", "RPBE single point in our DFT code, with a search for lower electronic states (158 atoms): 152 s on 16 vCPUs (AMD EPYC).", "HSE06-D3(BJ) single point in our DFT code, with a search for lower electronic states (158 atoms): 32 s on one H200.", "rev-vdW-DF2 single points on 3 structures in our DFT code, with a search for lower electronic states (166 atoms): 544 s on 16 vCPUs (AMD EPYC).", "RPBE single points on 3 structures in our DFT code, with a search for lower electronic states (166 atoms): 396 s on 16 vCPUs (AMD EPYC).", "HSE06-D3(BJ) single points on 3 structures in our DFT code, with a search for lower electronic states (166 atoms): 84 s on one H200.", "r²SCAN+rVV10 force constants by finite differences in our DFT code, 4 runs (158 to 166 atoms): 848 to 2,469 s each on 16 vCPUs (AMD EPYC).", "r²SCAN+rVV10 force constants by finite differences in our DFT code (8 atoms): 80 s on 8 vCPUs (AMD EPYC).", "single points of a molecule or a capped cluster in HSE06-D3(BJ), ωB97M-V, r²SCAN+rVV10, in a triple-zeta basis, in our DFT code, 5 runs (8 to 29 atoms): 5 to 167 s each on 8 vCPUs (AMD EPYC, Intel Xeon)."]}